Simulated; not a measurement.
{"formula": "NaPbBr2Cl", "space_group": "Cmcm", "property": "refractive index and optical absorption", "method": {"name": "r²SCAN+rVV10 by independent particles, moved to HSE06's gap, without excitons, local fields, phonons or spin–orbit coupling", "program": "dft", "known_error": "In our tests on 54 crystals with direct gaps over 1.2 eV, it missed the refractive index measured below the gap by 3% on average, while Abbe numbers were about a quarter too high, and absorption near the edge was often only half the measured."}, "notes": ["If p, d or f levels of Pb form a band edge, spin–orbit coupling mixes them, which can shrink the spread between polarisations.", "The onsets share the error of HSE06's gap. In our tests on 56 compounds of Tl, Pb or Bi, HSE06 without spin–orbit coupling missed the measured gap by 0.5 eV on average, and was usually too wide.", "If this is a halide perovskite, its gap with the coupling is far too narrow: in our tests by 0.5 eV with germanium, and in static cubic cells by 1.1 to 2.1 with tin and 1.5 with lead.", "Coordinates of k are in the reciprocal axes of the conventional cell.", "The remaining notes are on the crystal's structure and ground state.", "Without spin–orbit coupling, the gap in r²SCAN+rVV10 of a halide of Tl or Pb is typically about 10% too narrow.", "With spin–orbit coupling a gap in r²SCAN+rVV10 is usually too narrow, so it needn't be nearer the real one than the gap without."], "caution": "Some of these results are doubtful; see the notes after them.", "structure": {"cell": {"a": 4.189, "b": 13.649, "c": 9.604}, "sites": [["Na", "4a", 0, 0, 0], ["Pb", "4c", 0, 0.2643, 0.25], ["Br", "8f", 0, 0.3549, 0.5606], ["Cl", "4c", 0, 0.9097, 0.25]], "relaxed_in": "r²SCAN+rVV10", "starting_structure": "a calculated one from the Alexandria database"}, "values": {"refractive_index_at_long_wavelengths": 2.06, "electronic_permittivity": 4.26, "refractive_index_at_589_nm": 2.14, "refractive_index_at_589_nm_by_polarisation": {"along a": 2.15, "along b": 2.07, "along c": 2.2}, "birefringence_at_long_wavelengths": 0.106, "birefringence_at_589_nm": 0.132, "abbe_number": 20, "onset_of_direct_absorption_at_1_per_μm_eV": 4.42, "onset_above_band_gap_eV": 0.19, "onset_of_direct_absorption_at_10_per_μm_eV": 4.78, "direct_absorption_at_589_nm_per_μm": 0, "efficiency_of_an_ideal_solar_cell_0.5_μm_thick_by_direct_absorption_percent": 0.0}, "ground_state": {"method": "r²SCAN+rVV10", "program": "dft", "energy_above_hull_meV_per_atom": 12, "magnetic_order": "none"}, "notes_on_the_results": {"notes": ["Every transition is moved up by 0.58 eV, which makes the least direct gap 4.41 eV, as in HSE06. The band gap in HSE06 is 4.23 eV, and without phonons nothing is absorbed between the two.", "The transition across r²SCAN+rVV10's least direct gap, at the zone-boundary point k = (0, 1, 0), is allowed: its Kane energy 2|p|²/m is 2.58 eV, as a mean over polarisations (0.00 along a, 0.00 along b and 7.7 along c).", "Some polarisation reaches 1 per μm at 4.41 eV, and at 4.68 eV all of them do, a spread of 0.28 eV. By axis, it is first reached at 4.68 eV along a, 4.60 eV along b and 4.41 eV along c.", "Up to 11 eV, the mean ε₂, smoothed by 0.1 eV, has peaks of 9.9 at 5.7 eV, 10 at 6.2 eV and 4.0 at 10.4 eV.", "Spin–orbit coupling, which is left out, narrows the least direct gap by 0.56 eV, and may move the onsets by as much."]}, "run_times": {"this_property": ["HSE06 single point with band energies, 2 runs (10 atoms, 24 k-points): 12 s (bands at 1 k-point) and 14 s (bands at 5 k-points) on 16 vCPUs (Intel Xeon).", "r²SCAN+rVV10 single point with independent-particle optics (10 atoms, 81 k-points, 94 bands, k·p interpolation between the k-points): 1.9 min on 4 vCPUs (Intel Xeon).", "r²SCAN+rVV10 single point with independent-particle optics (10 atoms, 81 k-points, 1 k-point for the optics, 25 empty bands): 16 s on 4 vCPUs (Intel Xeon).", "Together these used 15 vCPU-minutes."]}}